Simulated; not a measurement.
{"formula": "KSi2BO6", "space_group": "P2_12_12_1", "property": "piezoelectric response", "method": {"name": "r²SCAN, from the Berry phases and stresses of strained cells, the Born charges and the vibrations at Γ, at 0 K", "program": "dft", "known_error": "In our tests of r²SCAN on three crystals like wurtzite, d₃₃ was 2 to 20% from the measured one, and a soft crystal's coefficients, or those whose electrons' and atoms' parts largely cancel, can be much further off."}, "notes": ["The coefficients are the independent ones of one domain, in Voigt's notation, with x along a and y in the plane of a and b. e is for a held strain, and d for a free crystal. Both change sign in the inverted crystal.", "The remaining notes are on the crystal's structure and ground state.", "The gap in r²SCAN is typically 20 to 30% too narrow, by our tests."], "values": {"largest_longitudinal_e_C_per_m2": 0.05, "largest_longitudinal_d_pC_per_N": 0.5, "largest_shear_d_pC_per_N": 2.2, "size_of_hydrostatic_d_pC_per_N": 0.0, "largest_longitudinal_g_mV_m_per_N": 10.2, "largest_thickness_coupling_k2_percent": 0.0, "largest_shear_thickness_coupling_k2_percent": 0.5, "largest_clamped_film_e31f_C_per_m2": 0.12, "largest_harvesting_figure_GPa": 0.31, "e_C_per_m2": {"e14": 0.09, "e25": 0.12, "e36": -0.08}, "d_pC_per_N": {"d14": 2.2, "d25": 2.2, "d36": -1.7}, "elastic_constants_GPa": {"C11": 128, "C12": 10.7, "C13": 25.6, "C22": 146, "C23": 26.4, "C33": 157, "C44": 42.2, "C55": 53.8, "C66": 46.4}}, "structure": {"cell": {"a": 4.705, "b": 9.96, "c": 10.445}, "sites": [["K", "4a", 0.2004, 0.0332, 0.3112], ["Si", "4a", 0.2134, 0.3915, 0.4349], ["Si", "4a", 0.2339, 0.3016, 0.9244], ["B", "4a", 0.2101, 0.2315, 0.6572], ["O", "4a", 0.0136, 0.3043, 0.3408], ["O", "4a", 0.0245, 0.8046, 0.472], ["O", "4a", 0.0454, 0.12, 0.6035], ["O", "4a", 0.1117, 0.255, 0.7891], ["O", "4a", 0.1234, 0.5502, 0.4197], ["O", "4a", 0.1663, 0.357, 0.5851]], "relaxed_in": "r²SCAN", "starting_structure": "a measured one from the Crystallography Open Database"}, "ground_state": {"method": "r²SCAN", "program": "dft", "energy_above_hull_meV_per_atom": 0, "magnetic_order": "none"}, "notes_on_the_results": {"notes": ["The longitudinal e is largest in size along (x, y, z) = (0.58, 0.58, 0.58), at +0.05 C/m². Of that, +0.07 comes from the electrons with the atoms held, and −0.02 from the atoms' shifts.", "A plate's most nearly longitudinal thickness vibration has a coupling k² of under 0.1%, however the plate is cut. A shear thickness vibration's k² is up to 0.5%, with the normal along (x, y, z) = (0.69, 0.73, 0.00). Its motion is along (x, y, z) = (0.00, 0.00, 1.00), with an e of 0.10 C/m² in size and a stiffness at zero field of 47.7 GPa. The static permittivity along that normal is 5.5.", "In a film that its substrate holds in the plane, the transverse coefficient e₃₁,f, which is the charge on its faces for a stretch in the plane, is up to 0.12 C/m² in size, with the film's normal along (x, y, z) = (0.29, 0.83, 0.47). With that normal, e₃₁,f is −0.12 C/m² for a stretch along (x, y, z) = (−0.63, −0.20, 0.75), against +0.07 for one across that. Of the −0.12, −0.04 comes from the electrons with the atoms held, and −0.08 from the atoms' shifts, to which the vibration at 991 cm⁻¹ (71% O and 20% Si, by kinetic energy) gives −0.15. The harvesting figure e₃₁,f²/ε is up to 0.31 GPa, with the normal along (x, y, z) = (0.28, 0.84, 0.46), where the film's relative permittivity is 5.7.", "In size, the largest longitudinal d is 0.5 pC/N, along (x, y, z) = (0.58, 0.58, 0.58). The largest voltage coefficient g of a plate with electrodes on its faces, which is d over the free crystal's permittivity, both along its normal, is 10.2 mV m/N, along (x, y, z) = (0.58, 0.58, 0.57). The largest shear coefficient of any cut is 2.2 pC/N in size, with the field along b, and the shear in the plane normal to the field. The crystal isn't polar, so an equal pressure on all sides gives no polarisation."]}, "run_times": {"this_property": ["r²SCAN DFPT Γ-point phonons, permittivity and Born charges with their ground state (40 atoms, 24 k-points, further k-points of its own for the field's response): 3.1 min on 16 vCPUs (Intel Xeon).", "r²SCAN single point with Berry-phase polarisation, 7 runs (40 atoms, 54 k-points): 9 to 22 s each on 16 vCPUs, summing to 92 s.", "Together these used 74 vCPU-minutes."]}}